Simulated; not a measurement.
{"formula": "SmPdCd", "space_group": "P-62m", "property": "plasma frequency and Fermi velocity", "method": {"name": "r²SCAN", "program": "Our DFT code and BoltzTraP2 26.3.1", "known_error": "In our tests on 28 metals, its plasma frequencies missed the measured ones by 13% in the median and were mostly too high, most of all in the magnets Fe and FeSn, at 1.7 and 2.6 times the measured."}, "notes": ["BoltzTraP2 interpolated the bands from 228 irreducible k-points. The sums over the Fermi surface are at 300 K, without spin–orbit coupling. The plasma frequency is Drude's, unscreened. All electrons are taken to have one mean free path λ, which isn't calculated. Correlations that make electrons heavier are left out.", "The remaining notes are on the crystal's structure and ground state.", "Sm is calculated as trivalent, with its 4f electrons held in the core, so their moment and levels are left out. Its PAW file is pslibrary's, regenerated with an added f projector that was set by agreement with VASP."], "structure": {"cell": {"a": 7.648, "c": 3.953}, "sites": [["Sm", "3f", 0.406, 0, 0], ["Pd", "1a", 0, 0, 0], ["Pd", "2d", "1/3", "2/3", 0.5], ["Cd", "3g", 0.7461, 0, 0.5]], "relaxed_in": "r²SCAN", "starting_structure": "a calculated one from the Materials Project"}, "values": {"plasma_frequency_eV": 3.32, "rms_fermi_velocity_1e5_m_per_s": 3.65, "resistivity_times_mean_free_path_1e-16_ohm_m2": 18.0, "lowest_plasma_frequency_eV": 2.77, "highest_plasma_frequency_eV": 4.2, "resistivity_times_mean_free_path_along_best_axis_1e-16_ohm_m2": 11.5, "resistivity_times_mean_free_path_along_worst_axis_1e-16_ohm_m2": 25.1}, "ground_state": {"method": "r²SCAN", "program": "our DFT code", "energy_above_hull_meV_per_atom": 0, "magnetic_order_without_4f_moments": "none"}, "notes_on_the_results": {"notes": ["The plasma frequency is 2.77 eV in the ab plane and 4.20 along c, with a root mean square of 3.32. On their own k-mesh, these sums have 0.70 states per eV and atom at the Fermi level.", "The resistivity times λ is 25.1 × 10⁻¹⁶ Ω m² in the ab plane and 11.5 along c, with a harmonic mean of 18.0."]}, "run_times": {"this_property": ["Our DFT code, r²SCAN single point with band energies (9 atoms, 250 k-points, bands at 49 k-points): 35 s on 4 vCPUs (AMD EPYC).", "Our DFT code, r²SCAN single point with band energies, 4 runs (9 atoms, 250 k-points): from 16 s (bands at 108 k-points) to 25 s (bands at 320 k-points) on 16 vCPUs (AMD EPYC), summing to 82 s.", "BoltzTraP2, band interpolation and Boltzmann transport, 3 runs (9 atoms, 7 bands): from 5 s (49 irreducible k-points) to 5 s (228 irreducible k-points) on 4 vCPUs (AMD EPYC), summing to 15 s.", "Together these used 25 vCPU-minutes."]}}